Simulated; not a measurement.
{"formula": "AgGa3(BO3)4", "space_group": "R32", "property": "orbital make-up of the electronic states", "method": {"name": "r²SCAN, with Löwdin's projections of the states", "program": "our DFT code", "known_error": "In our tests on 61 crystals, our DFT code and VASP agreed within 0.05 eV on a centre and 1 point on a share nine times in ten, but another choice of orbitals often changes a share by 10 to 60% of itself, and typically moves a centre by 0.1 eV, or by 0.3 for an early metal's d and 0.7 for a metal's p."}, "notes": ["Our DFT code projects the states on free atoms' orbitals, made orthogonal by Löwdin's method, and our own script averages over energy, so counts and shares are approximate.", "A shell's centre is the mean energy of the middle 80% of its filled states, over all its element's atoms, and its marks are the means around their 10% and 90% points. Its count includes its share of the bonds, so a formally empty shell has one too.", "What a shell has below the lowest energy that is counted, as in the 2s bands of N, O and F, is left out, so its count can be short.", "Energies are from the Fermi level, and states are counted down to −12 eV, or −17 for Ga 4s. A shell may have gaps between its marks, so its centre is a mean and needn't be a level. Weight in a distant band can pull a mark far out, and the centre too.", "Densities of states are of both spins, and are converged to about 5%, except beside narrow peaks and in dips. Those at the Fermi level are averaged over about 0.1 eV, so beside a steep edge they take in its tail.", "The rest of the states lies in shells that aren't named, such as most elements' outer s, or in no orbital, as between the atoms. Most metals' empty p shells aren't projected on, so their neighbours' counts and shares take in part of that weight.", "The remaining notes are on the crystal's structure and ground state.", "Without a U, r²SCAN can turn an insulating oxide or halide with moments into a metal.", "r²SCAN can give a metal moments that are too large, or that the real one lacks, and can choose the wrong order."], "values": {"filled_shells": {"Ag 4d": {"electrons_per_atom": 9.4, "centre_eV": -2.58, "lower_mark_eV": -4.3, "upper_mark_eV": -0.8}, "Ga 4s": {"electrons_per_atom": 0.5, "centre_eV": -6.86, "lower_mark_eV": -8.1, "upper_mark_eV": -3.2}, "Ga 4p": {"electrons_per_atom": 0.8, "centre_eV": -4.67, "lower_mark_eV": -7.0, "upper_mark_eV": -1.8}, "B 2p": {"electrons_per_atom": 1.0, "centre_eV": -4.63, "lower_mark_eV": -6.6, "upper_mark_eV": -2.1}, "O 2p": {"electrons_per_atom": 4.9, "centre_eV": -3.02, "lower_mark_eV": -6.6, "upper_mark_eV": -0.7}}, "states_at_the_fermi_level_per_eV_per_atom": 0.11, "mean_states_per_eV_per_atom_in_ranges_from_the_fermi_level": {"−1.5 to 0 eV": 0.73, "−0.3 to 0 eV": 0.29, "0 to 0.3 eV": 0.13, "0 to 1.5 eV": 0.067}, "shares_at_the_fermi_level_percent": {"O 2p": 76, "Ag 4d": 20, "Ga 4p": 1, "B 2p": 1, "the rest": 3}, "states_at_the_fermi_level_per_eV_per_atom_of_its_element": {"Ag 4d": 0.45, "Ga 4s": 0.002, "Ga 4p": 0.004, "B 2p": 0.003, "O 2p": 0.14}}, "structure": {"cell": {"a": 9.453, "c": 7.402}, "sites": [["Ag", "3a", 0, 0, 0], ["Ga", "9d", 0.5539, 0, 0], ["B", "3b", 0, 0, 0.5], ["B", "9e", 0.4479, 0, 0.5], ["O", "9e", 0.592, 0, 0.5], ["O", "9e", 0.8547, 0, 0.5], ["O", "18f", 0.0293, 0.2175, 0.182]], "relaxed_in": "r²SCAN", "starting_structure": "a calculated one from the Alexandria database"}, "ground_state": {"method": "r²SCAN", "program": "our DFT code", "energy_above_hull_meV_per_atom": 86, "magnetic_order": "ferromagnetic"}, "notes_on_the_results": {"notes": ["Within 1.5 eV of the Fermi level the density of states, per eV and atom and averaged over about 0.1 eV, is highest (1.09) at −1.00 eV. It stays above half of that from −1.98 to −0.43 eV, which reaches beyond those 1.5 eV. Within 1.5 eV of the Fermi level it is lowest (0.000) at the upper end of that range."]}, "run_times": {"this_property": ["Our DFT code, r²SCAN single point with density of states (20 atoms, 7×7×7 k-mesh, 12×12×12 k-mesh for the density of states, spin-polarised): 91 s on 16 vCPUs (AMD EPYC)."]}}